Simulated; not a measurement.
{"formula": "CuI", "space_group": "F-43m", "property": "the optical frequencies, with the atoms that move in each", "method": {"name": "lattice dynamics at Γ, starting from the crystal as relaxed in AM05", "program": "VASP 6.6.1", "run_in": "AM05", "as_run": ["VASP calculated the vibrations at Γ from displacements in AM05, for the relaxed crystal."], "in_general": "The harmonic frequencies at the zone centre of the primitive cell are calculated in the ground state's own method and magnetic order, for a metal or an insulator. They leave out the longitudinal shift, anharmonicity and the rest of the zone, so they can't show that a crystal is stable. Against 15 or more crystals' measurements, r²SCAN's and HSE06's highest frequency was typically 2 or 3% off, more if soft. Our DFT code gives the force constants, or VASP the forces on displaced atoms, from which our own scripts take them. The scripts impose the crystal's symmetry and the acoustic sum rule, and find the modes."}, "notes": ["VASP calculated the vibrations at Γ from displacements in AM05, for the relaxed crystal."], "values": {"lowest_optical_vibration_at_Γ_in_cm⁻¹": 137, "highest_vibration_at_Γ_without_the_longitudinal_shift_in_cm⁻¹": 137}, "structure": {"cell": {"a": 5.971}, "sites": [["Cu", "4a", 0, 0, 0], ["I", "4c", 0.25, 0.25, 0.25]], "relaxed_in": "AM05", "starting_structure": "a measured one from the Crystallography Open Database"}, "notes_on_the_results": {"notes": ["Optical vibrations at Γ in cm⁻¹: 137 (×3). Its kinetic energy is 67% Cu and 33% I. In a polar crystal these are the transverse frequencies.", "Each element's frequency in cm⁻¹, if one of its atoms moved in every primitive cell, all in step, with the other atoms held, as a root mean square over sites and directions: Cu 111 and I 79. The root mean square of all the frequencies at Γ, with the three acoustic ones as zero, is 97 cm⁻¹."]}, "run_times": {"this_calculation": ["VASP, AM05 forces in one displaced cell for Γ phonons, 2 runs (2 atoms, 432 k-points): 19 s each on 16 vCPUs (AMD EPYC)."]}}